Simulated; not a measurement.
{"formula": "Ca3TlN", "space_group": "Pm-3m", "property": "electric field gradients and quadrupole couplings", "method": {"name": "r²SCAN", "program": "dft", "known_error": "In our tests on 74 crystals, 83 quadrupole couplings of various elements lay typically 10% from the measured ones, and within 25% four times in five, though small ones can be far off."}, "notes": ["The gradients are for atoms at rest. Vzz is the tensor's principal value of largest size. A coupling is the size of eQVzz/h, for the isotope's tabulated quadrupole moment Q (Stone, IAEA, INDC(NDS)-0833, 2021).", "Spin–orbit coupling is left out, which can move the gradients at and beside Tl. In our tests it moved some heavy elements' by next to nothing, and Bi's in Bi₂Se₃ by over half."], "values": {"sites": {"Ca": {"Vzz_1e21_V_per_m2": -8.42, "asymmetry": 0.0, "Vzz_axis": "along ⟨100⟩ (towards a neighbouring N)", "isotope": "43Ca", "quadrupole_coupling_size_MHz": 8.31, "highest_NQR_line_MHz": 1.78}, "Tl": {"Vzz_1e21_V_per_m2": 0.0}, "N": {"Vzz_1e21_V_per_m2": 0.0}}}, "structure": {"cell": {"a": 4.915}, "sites": [["Ca", "3c", 0, 0.5, 0.5], ["Tl", "1a", 0, 0, 0], ["N", "1b", 0.5, 0.5, 0.5]], "relaxed_in": "r²SCAN", "starting_structure": "a calculated one from the Materials Project"}, "ground_state": {"method": "r²SCAN", "program": "dft", "energy_above_hull_meV_per_atom": 27, "magnetic_order": "none"}, "notes_on_the_results": {"notes": ["Among the atoms of Ca, Vzz lies along 3 different directions."]}, "run_times": {"this_property": ["r²SCAN single point with electric field gradients, 2 runs (5 atoms): 7 s (1,458 k-points) and 12 s (3,456 k-points) on 4 vCPUs (AMD EPYC)."]}}